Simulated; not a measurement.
{"formula": "NaVCl4", "space_group": "C2/c", "property": "effective masses", "method": {"name": "r²SCAN+U+rVV10 without spin–orbit coupling or phonons, as the bare bands' conductivity masses, averaged over each edge's carriers at 300 K", "program": "The DFT code and BoltzTraP2 26.3.1"}, "notes": ["A carrier's mass is the harmonic mean over directions.", "The distance to the next band is the least at one k-point, among the states within 0.1 eV of the edge.", "A density-of-states mass is that of one band with both spins which would hold as many carriers.", "The moments are held in their order, which a real crystal may have lost at 300 K. Another order, even of nearly the same energy, can halve or double a heavy mass.", "These masses can depend strongly on the U, and with the same U two codes differed by a quarter in one of our tests. Real carriers in such a crystal may hop as small polarons, which are left out.", "Coordinates of k are in the reciprocal axes of the conventional cell.", "The remaining notes are on the crystal's structure and ground state.", "In our tests on five chlorides and bromides, the gap in r²SCAN with a U was up to 1.5 eV too narrow.", "r²SCAN+U+rVV10 can choose the wrong magnetic order, or give one to a crystal that really has none."], "caution": "Some of these results are doubtful; see the notes after them.", "structure": {"cell": {"a": 7.083, "b": 15.053, "c": 6.222, "beta": 120.71}, "sites": [["Na", "4e", 0, 0.1995, 0.25], ["V", "4e", 0, 0.9385, 0.25], ["Cl", "8f", 0.2182, 0.0531, 0.2075], ["Cl", "8f", 0.2359, 0.1685, 0.7491]], "relaxed_in": "r²SCAN+U+rVV10 (U = 1 eV on V)", "starting_structure": "a calculated one from the Alexandria database"}, "values": {"electron_mass_mₑ": 5.8, "electron_masses_by_direction_mₑ": {"at 7° from a": 2.7, "along b": 12, "at 7° from the normal to the ab plane": 16}, "electron_density_of_states_mass_mₑ": 3.5, "effective_density_of_conduction_states_at_300_K_per_cm3": 1.6e+20, "conduction_bottom_at": "Γ", "distance_to_the_next_conduction_band_of_its_spin_eV": 0.0, "distance_to_the_conduction_bottom_of_the_other_spin_eV": 1.2, "hole_mass_mₑ": 3.0, "hole_masses_by_direction_mₑ": {"at 9° from c": 1.7, "along b": 3.5, "at 9° from the normal to the bc plane": 8.0}, "hole_density_of_states_mass_mₑ": 1.9, "effective_density_of_valence_states_at_300_K_per_cm3": 6.8e+19, "valence_top_at": "zone-boundary point k = (0, 1, 0)", "distance_to_the_next_valence_band_of_its_spin_eV": 0.16, "distance_to_the_valence_top_of_the_other_spin_eV": 0.81}, "ground_state": {"method": "r²SCAN+U+rVV10", "program": "dft", "energy_above_hull_meV_per_atom": 32, "magnetic_order": "ferromagnetic", "kind_of_order_is_decided_in_this_method": false}, "notes_on_the_results": {"notes": ["The gap of these bands, 1.31 eV, is well under HSE06's, 2.61, but HSE06 can overstate the gaps of such compounds, so either may be the nearer.", "The remaining notes are on the crystal's structure and ground state.", "The magnetic order is undecided, since the lowest states are too close to rank with confidence.", "The gap depends on the order: in r²SCAN+U+rVV10 and on the same k-points, another state, with opposed spins and no net moment, has a gap that is 0.14 eV wider."], "on_the_method": {"known_error": "We have no test on magnets or on bands as narrow as its electrons' and holes', whose masses depend strongly on the functional and the U, and whose real carriers often hop as small polarons."}}, "run_times": {"this_property": ["r²SCAN+U+rVV10 single point with band energies, 5 runs (12 atoms, 192 k-points, spin-polarised): from 21 s (bands at 62 k-points) to 35 s (bands at 320 k-points) on 16 vCPUs (AMD EPYC), summing to 2.4 min.", "BoltzTraP2, band interpolation and Boltzmann transport (12 atoms, 6 bands, 414 irreducible k-points): 5 s on 4 vCPUs (Intel Xeon).", "Together these used 39 vCPU-minutes."]}}